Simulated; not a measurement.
{"formula": "NiPdSb", "space_group": "P4/nmm", "property": "orbital make-up of the electronic states", "method": {"name": "r²SCAN, with Löwdin's projections of the states", "program": "our DFT code", "known_error": "In our tests on 61 crystals, our DFT code and VASP agreed within 0.05 eV on a centre and 1 point on a share nine times in ten, but another choice of orbitals often changes a share by 10 to 60% of itself, and typically moves a centre by 0.1 eV, or by 0.3 for an early metal's d and 0.7 for a metal's p."}, "notes": ["Our DFT code projects the states on free atoms' orbitals, made orthogonal by Löwdin's method, and our own script averages over energy, so counts and shares are approximate.", "A shell's centre is the mean energy of the middle 80% of its filled states, over all its element's atoms, and its marks are the means around their 10% and 90% points. Its count includes its share of the bonds, so a formally empty shell has one too.", "Energies are from the Fermi level, and states are counted down to −12 eV, or −17 for Sb 5s and Sb 5p. A shell may have gaps between its marks, so its centre is a mean and needn't be a level. Weight in a distant band can pull a mark far out, and the centre too.", "Densities of states are of both spins, and are converged to about 5%, except beside narrow peaks and in dips. Those at the Fermi level are averaged over about 0.1 eV, so beside a steep edge they take in its tail.", "The rest of the states lies in shells that aren't named, such as most elements' outer s, or in no orbital, as between the atoms. Most metals' empty p shells aren't projected on, so their neighbours' counts and shares take in part of that weight.", "These states are calculated without spin–orbit coupling, which would split Sb 5p."], "values": {"filled_shells": {"Ni 3d": {"electrons_per_atom": 8.9, "centre_eV": -1.99, "lower_mark_eV": -3.9, "upper_mark_eV": -0.9}, "Pd 4d": {"electrons_per_atom": 9.4, "centre_eV": -3.28, "lower_mark_eV": -5.1, "upper_mark_eV": -1.4}, "Sb 5s": {"electrons_per_atom": 1.6, "centre_eV": -10.27, "lower_mark_eV": -11.6, "upper_mark_eV": -3.5}, "Sb 5p": {"electrons_per_atom": 3.4, "centre_eV": -4.38, "lower_mark_eV": -6.4, "upper_mark_eV": -1.0}}, "states_at_the_fermi_level_per_eV_per_atom": 0.67, "mean_states_per_eV_per_atom_in_ranges_from_the_fermi_level": {"−1.5 to 0 eV": 1.13, "−0.3 to 0 eV": 0.57, "0 to 0.3 eV": 0.63, "0 to 1.5 eV": 0.44}, "shares_at_the_fermi_level_percent": {"Ni 3d": 40, "Sb 5p": 29, "Pd 4d": 18, "Sb 5s": 3, "the rest": 9}, "states_at_the_fermi_level_per_eV_per_atom_of_its_element": {"Ni 3d": 0.81, "Pd 4d": 0.36, "Sb 5s": 0.067, "Sb 5p": 0.59}}, "structure": {"origin_choice": 2, "cell": {"a": 3.975, "c": 6.186}, "sites": [["Ni", "2a", 0.75, 0.25, 0], ["Pd", "2c", 0.25, 0.25, 0.3021], ["Sb", "2c", 0.25, 0.25, 0.7373]], "relaxed_in": "r²SCAN", "starting_structure": "a calculated one from the Alexandria database"}, "ground_state": {"method": "r²SCAN", "program": "our DFT code", "energy_above_hull_meV_per_atom": 47, "magnetic_order": "none"}, "notes_on_the_results": {"notes": ["Within 1.5 eV of the Fermi level the density of states, per eV and atom and averaged over about 0.1 eV, is highest (2.96) at −1.30 eV. It stays above half of that from −2.33 to −1.07 eV, which reaches beyond those 1.5 eV. Within 1.5 eV of the Fermi level it is lowest (0.30) at the upper end of that range."]}, "run_times": {"this_property": ["Our DFT code, r²SCAN single point with density of states (6 atoms, 486 k-points, 3,179-point k-mesh for the density of states): 34 s on 4 vCPUs (AMD EPYC)."]}}